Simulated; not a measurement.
{"formula": "Ga7Se10", "space_group": "R32", "property": "point defect", "of": {"defect": "Se vacancy", "site": ["Se", "9d", 0.5861, 0, 0]}, "method": {"name": "HSE06 supercell at one k-point, with the atoms held where r²SCAN+rVV10 left them after a search in PBEsol, and corrected for its size", "program": "VASP 6.6.1, with our DFT code for the band gap and the permittivities, and pydefect 0.10.1 for the correction", "known_error": "Seven anion vacancies' levels were 0.5 eV from measured ones on average."}, "notes": ["The remaining notes are on the crystal's structure and ground state.", "The gap in r²SCAN+rVV10 is typically 20 to 30% too narrow, by our tests."], "caution": "Some of these results are doubtful; see the notes after them.", "values": {"host_band_gap_eV": 2.55, "stable_charges": null, "transition_levels": [{"charges": "+2/0", "above_valence_band_eV": null, "below_conduction_band_eV": null}, {"charges": "0/-1", "above_valence_band_eV": 1.59, "below_conduction_band_eV": 0.96}, {"charges": "-1/-2", "above_valence_band_eV": 1.9, "below_conduction_band_eV": 0.65}]}, "structure": {"cell": {"a": 13.298, "c": 16.694}, "sites": [["Ga", "6c", 0, 0, 0.0733], ["Ga", "18f", 0.0047, 0.4179, 0.7494], ["Ga", "18f", 0.0794, 0.1938, 0.2713], ["Se", "6c", 0, 0, 0.3306], ["Se", "9d", 0.5861, 0, 0], ["Se", "9e", 0.1749, 0, 0.5], ["Se", "18f", 0.0311, 0.465, 0.393], ["Se", "18f", 0.0557, 0.8648, 0.1311]], "relaxed_in": "r²SCAN+rVV10", "starting_structure": "a guess, made by putting other elements into another crystal's structure, and relaxing or resizing it with learned potentials"}, "ground_state": {"method": "r²SCAN+rVV10", "program": "our DFT code", "energy_above_hull_meV_per_atom": 3, "magnetic_order": "none"}, "notes_on_the_results": {"notes": ["Charges from +2 to −2 were calculated, in a supercell of 68 atoms whose images lie 13.3 Å apart. There, at one mean-value k-point, away from Γ, VASP relaxed 19 defect structures with PBEsol, and then, with r²SCAN+rVV10, the best at each charge that the defect held. A relaxation stops, often at its first step in the second functional, once it is predicted to gain under 4 meV more in the first or 8 meV in the second, and that gain is counted. One that runs out of steps may have up to 50 meV left. The size correction (after Kumagai and Oba) uses a static permittivity of 9.0 to 11.2 by axis. Of three sites it is on the one that is lowest at a charge of 0, by 0.06 and 0.51 eV in PBEsol. Its other charges were started only there, and on another site its levels may differ. Of the five sites that Se has, only three were calculated.", "VASP then ran HSE06 on five of the defect's structures and on the perfect cell, with the atoms held. Those are the states that were stable in r²SCAN or might become so, and the hybrid hasn't tested any other charge. The valence-band top is the perfect cell's highest level, moved by r²SCAN's step from its k-point to the true top, and the gap of 2.6 eV is HSE06's by our DFT code.", "The study in r²SCAN has these doubts. At a charge of +2, but for the move of the valence-band top to HSE06's, holes are bound hardly more deeply than in the perfect crystal, if at all, and may lie on the host. So that charge isn't counted. Whether a charge more positive than 0 is stable isn't known, since that turns on an energy that this method can't give. The hybrid ran only on its structures, so a level beside a charge of +2 isn't settled here either.", "As the Fermi level rises through the gap, the defect's charge seems to go from +2 to 0, then −1, then −2. (+2/0) isn't settled, and came out 0.54 eV above the valence-band top and 2.01 eV below the conduction-band bottom. It takes more than one electron at once (negative U), and there the charge +1 lies 1.06 eV higher. (0/−1) lies 1.59 eV above the valence-band top and 0.96 eV below the conduction-band bottom. (−1/−2) lies 1.90 eV above the valence-band top and 0.65 eV below the conduction-band bottom.", "Counting from the valence-band top, the study from r²SCAN+rVV10's energies, in the same gap, has (+2/0) at 0.40 eV; (0/−1) at 1.45 eV; (−1/−2) at 1.84 eV. Not all of that study's levels are settled.", "At a charge of 0, its 2 nearest Ga (at first 2.36 Å away) move about 0.35 Å inwards. At a charge of −1, with one unpaired electron and 51% of the atoms' spin on two Ga, its 2 nearest Ga (at first 2.36 Å away) move about 0.45 Å inwards. At a charge of −2, its 2 nearest Ga (at first 2.36 Å away) move about 0.55 Å inwards. At a charge of +2, its 2 nearest Ga (at first 2.36 Å away) move about 0.9 Å outwards.", "At a charge of +2 at least one starting structure didn't settle, or rearranged the whole cell, and is left out.", "HSE06 often makes so wide a gap too narrow, by a few tenths of an eV or, in the widest, by over 2 eV, so levels may lie further from one edge or both than is given, and one just inside the true gap may be missed."]}, "run_times": {"this_property": ["Our DFT code, r²SCAN single point (34 atoms, 3×3×3 k-mesh): 56 s on 4 vCPUs (AMD EPYC).", "Our DFT code, r²SCAN single point (34 atoms, 54 k-points): 32 s on 16 vCPUs (AMD EPYC).", "Our DFT code, r²SCAN single point with band energies, 2 runs (34 atoms, 3×3×3 k-mesh): 30 s (bands at 11 k-points) and 41 s (bands at 25 k-points) on 16 vCPUs (AMD EPYC).", "Our DFT code, HSE06 single point with band energies (34 atoms, 2×2×2 k-mesh, bands at 3 k-points): 4.3 min on 32 vCPUs (AMD EPYC).", "Our DFT code, r²SCAN single point with band energies (34 atoms, 3×3×3 k-mesh, bands at 4 k-points): 23 s on 16 vCPUs (AMD EPYC).", "Our DFT code, r²SCAN DFPT Γ-point phonons, permittivity and Born charges with their ground state (34 atoms, 3×3×3 k-mesh, further k-points of its own for the field's response): 6.1 min on 16 vCPUs (AMD EPYC).", "pydefect, finite-size charge corrections, 22 runs: 2 to 3 s each on 4 vCPUs (AMD EPYC), summing to 50 s.", "Its runs, timed or not, include those on the perfect crystal, and the semilocal search for the defect's structures."]}}